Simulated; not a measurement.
{"step": "Ti(CH3CH(CH3)O)4(NH)* + H* → Ti(CH3CH(CH3)O)3(NH)* + CH3CH(CH3)OH*", "face": "TiN(100)", "about": "Part of a network of reactions for the thermal atomic layer deposition of TiN on itself. The slab was cut from the crystal at rev-vdW-DF2's lattice (a = 4.230 Å), and is 6.4 Å thick, with its lowest 50% of atoms held and N and Ti outermost. In rev-vdW-DF2 it had the lowest surface energy of 6 endings with the film's own formula, of 6 low-index faces that aren't polar, each in its smallest cell. In rev-vdW-DF2's tests of this slab with Cl, CO and an adatom, a finer k-mesh than the energies' moved an energy of adsorption by up to 0.03 eV (1.4%), a wider cell (where the site was the same) by 0.010 eV (0.5%), and more held layers by 0.12 eV (6.2%), where the percentages are of those energies' mean size. Its low work function can bring the program's warning of density in the vacuum, but 7.5 Å more vacuum moved the energies of NH₃, NH₂ and Br by under 0.001 eV (0.1% of their binding). Vibrations are taken on a rigid slab, so by the reduced mass the stretch of a bond to one of its N, other than H's, can be a quarter or more too low.", "method": "Plane-wave PAW DFT in our DFT code. rev-vdW-DF2 made the structures and vibrations, from starts that learned potentials proposed, and r²SCAN+rVV10, optB88-vdW and RPBE are single points on those structures. optB88-vdW is close kin to rev-vdW-DF2, so their agreement shows little, and RPBE has no dispersion, so it binds large fragments too weakly. A star marks what is adsorbed. Each fragment is alone in its cell on a clean face, where a film that grows is crowded and rough. Energies are electronic, with no zero-point energy unless they say so. The slab is Ti60N60, with its lowest 60 atoms held, in a cell of 1.34 nm² by 27.5 Å, with a dipole correction. Its k-mesh is 2×2 shifted for structures and 2×2 shifted for energies, which are extrapolated from a Gaussian smearing of 0.2 eV. Each energy had a search for lower electronic states. rev-vdW-DF2's also tested for a magnet, and the other methods have spin only where it found one. Wavenumbers are with the slab held still, so by the reduced mass the stretch of a bond to one of its atoms is too low, by up to about half where that atom is much the lighter. Reactants and products are each at their lowest found, and apart, from runs that aren't among those timed here. Atoms count as bonded within 1.22 times the sum of their covalent radii plus 0.1 Å, and hollows of different stacking aren't told apart.", "search": "The learned potential PET-MAD began 36 scans and 80 guesses with the bonds half made, and refined the lowest. Another learned potential climbed from 32 copies of the lowest tops. DFT tried 2 of the lowest paths, and a lower one may exist. Moves between sites and conformers are taken to be faster than the step. One calculator jumped between all these structures, which is the likely cause of any warning on its trajectory's energy.", "known_errors": ["Against 15 barriers of small molecules on Ru, Rh, Ir and NiAl, derived from measurements (three are those of functionals that match molecular beams, one of them RPBE), the mean absolute error was 0.41 eV (46% of the mean size) in rev-vdW-DF2, 0.50 (55%) in r²SCAN+rVV10, 0.35 (39%) in optB88-vdW and 0.16 (18%) in RPBE. On average rev-vdW-DF2 put the 7 from the gas 0.56 eV (77%) too low, the 5 splittings on the surface 0.29 eV (31%) too low and the 3 recombinations 0.28 eV (22%) too high. In rev-vdW-DF2, 29 differences between them of over 0.2 eV (0.87 on average) were 58% off, and 86% had the right sign. So rev-vdW-DF2 missed our pass mark (0.2 eV and 25%, with differences under 50% off and 85% right in sign). RPBE met it. Trends between faces are barely tested. No measured case had a halogen, a precursor or a large ligand, or was on Mo or a silicide.", "In all 26 whole reactions that were checked against tabulated enthalpies (of metal halides, carbonyls and RuO₄), all four methods put the way from the gaseous precursor to the film too far uphill, by a mean 1.6 to 1.9 eV a molecule (47% to 57% of the mean size). Their spread doesn't show this error, and how it's shared among the steps is unknown.", "A random 162 steps were searched again on PET-MAD alone, about three times as hard and from another seed. In rev-vdW-DF2 its top was over 0.1 eV lower (about 14% of a typical barrier) in 24, and that much higher in 11. Only 10 of the lower ones were converged saddles that lead to the products, and those were at most 0.5 eV lower.", "As a test of the program alone, VASP made r²SCAN+rVV10 single points on the same structures for 1099 steps of smaller fragments without spin. Its barriers differed from our DFT code's by a mean 0.004 eV (0.6% of their mean size), and by at most 0.03."], "outcome": "The top is a saddle that was converged on DFT's forces, with a negative curvature along its mode. DFT relaxations from its two sides gave the structures before and after it. Those could stop at 0.05 eV/Å, so either may be a shelf and no true minimum. It's the highest point of a path of several stages, not all of which DFT followed.", "top_above_the_reactants_eV": {"rev-vdW-DF2": 0.81, "r²SCAN+rVV10": 1.15, "optB88-vdW": 0.95, "RPBE": 0.39, "range": "0.76 eV, 92% of their mean size (0.34 eV without RPBE)"}, "reaction_energy_eV": {"rev-vdW-DF2": 0.26, "r²SCAN+rVV10": 0.51, "optB88-vdW": 0.42, "RPBE": 0.06, "range": "0.45 eV, 144% of their mean size (0.25 eV without RPBE)", "signs": "agree"}, "rates": {"about": "By transition-state theory, at kT/h over the highest in free energy of the top and the two sides, with no tunnelling, diffusion or count of equivalent paths. Where two fragments meet, a constant is per site, and is to be multiplied by both coverages. The adsorbate's atoms vibrate harmonically on a rigid slab, with imaginary modes and those under 50 cm⁻¹ raised to that, which understates the entropy of what is loosely bound.", "°C": [200, 300, 400], "forward": {"rev-vdW-DF2_zero_point_change_to_the_top_eV": 0.16, "rev-vdW-DF2_prefactor_over_the_top_at_300_°C_per_s": "1.8e+13", "log10_rate_constant_per_s": {"rev-vdW-DF2": [2.9, 4.7, 6.0], "r²SCAN+rVV10": [-0.7, 1.7, 3.4], "optB88-vdW": [1.4, 3.5, 4.9], "RPBE": [7.4, 8.4, 9.1], "range": [8.1, 6.7, 5.7], "range_without_RPBE": [3.6, 3.0, 2.6]}}, "backward": {"rev-vdW-DF2_zero_point_change_to_the_top_eV": 0.02, "rev-vdW-DF2_prefactor_over_the_top_at_300_°C_per_s": "2.6e+12", "log10_rate_constant_per_s": {"rev-vdW-DF2": [6.4, 7.4, 8.2], "r²SCAN+rVV10": [5.4, 6.7, 7.5], "optB88-vdW": [6.7, 7.7, 8.4], "RPBE": [8.7, 9.3, 9.8], "range": [3.3, 2.6, 2.3], "range_without_RPBE": [1.3, 1.0, 0.9]}}}, "in_rev-vdW-DF2": {"apart": {"Ti(CH3CH(CH3)O)4(NH)*": "Ti to 1 N and 4 Ti; O to 1 Ti (×3); N to 1 Ti", "H*": "H to 1 Ti", "Ti(CH3CH(CH3)O)3(NH)*": "Ti to 1 N and 4 Ti; O to 1 Ti (×3); N to 1 Ti", "CH3CH(CH3)OH*": "O to 1 Ti"}, "along_the_path": {"before": {"eV_against_the_top_on_the_structures_mesh": -0.36, "parting_Ti1–O34_Å": 2.52, "forming_O34–H48_Å": 1.01, "bonded": "Ti to 1 N and 3 Ti; O to 1 Ti (×3); N to 1 Ti"}, "top": {"eV_against_the_top_on_the_structures_mesh": 0.0, "parting_Ti1–O34_Å": 3.67, "forming_O34–H48_Å": 0.99, "bonded": "Ti to 1 N and 3 Ti; O to 1 Ti (×2); N to 1 Ti"}, "after": {"eV_against_the_top_on_the_structures_mesh": -0.18, "parting_Ti1–O34_Å": 4.64, "forming_O34–H48_Å": 0.98, "bonded": "Ti to 1 N and 3 Ti; O to 1 Ti (×3); N to 1 Ti"}}, "at_the_top": {"bonds_to_the_slab_Å": {"Ti1–N(s)": [2.13], "Ti1–Ti(s)": [2.88, 3.14, 3.14], "O12–Ti(s)": [2.08], "O23–Ti(s)": [2.12], "N46–Ti(s)": [2.03]}, "own_bonds_Å": {"C2–C6": 1.53, "C6–C8": 1.53, "Ti1–O12": 2.03, "C6–O12": 1.43, "C13–C17": 1.52, "C17–C19": 1.52, "Ti1–O23": 2.08, "C17–O23": 1.45, "C24–C28": 1.52, "C28–C30": 1.52, "C28–O34": 1.46, "C35–C39": 1.53, "C39–C41": 1.53, "Ti1–O45": 1.85, "C39–O45": 1.41, "Ti1–N46": 1.82}, "bader_charge_e": -0.93, "bader_charges_e": {"Ti1": 2.0, "C2": 0.01, "C6": 0.53, "C8": 0.01, "O12": -1.17, "C13": 0.01, "C17": 0.49, "C19": 0.01, "O23": -1.17, "C24": 0.02, "C28": 0.47, "C30": 0.02, "O34": -1.12, "C35": 0.03, "C39": 0.57, "C41": 0.03, "O45": -1.13, "N46": -1.25}, "work_function_eV": {"clean": 3.18, "with_it": 2.78}, "d_band_centre_of_the_bonded_atoms_when_clean_eV": 0.79, "largest_move_of_a_slab_atom_Å": 0.21, "wavenumbers_cm-1": "56i 37 46 51 59 61 65 69 87 99 100 106 111 114 127 142 150 160 163 171 188 189 215 226 229 232 236 247 253 263 264 272 297 320 348 359 366 374 387 396 403 408 432 435 452 468 482 527 543 550 616 650 719 802 803 812 830 886 890 896 898 903 909 910 914 916 919 931 990 1080 1096 1099 1103 1114 1120 1124 1127 1130 1145 1147 1151 1250 1311 1312 1314 1316 1320 1324 1325 1333 1334 1340 1344 1345 1346 1353 1358 1364 1412 1420 1423 1425 1426 1427 1430 1433 1435 1437 1439 1441 1448 1451 1456 1461 2831 2895 2903 2905 2926 2928 2929 2933 2934 2937 2943 2948 2969 2979 2990 2991 2995 2999 3004 3007 3008 3010 3011 3013 3014 3014 3016 3028 3355 3414", "structure_Å": "Ti1 0.00 0.00 2.26; C2 2.71 -2.65 3.19; H3 3.18 -3.02 4.11; H4 3.28 -3.08 2.34; H5 1.67 -3.00 3.14; C6 2.75 -1.12 3.13; H7 2.31 -0.74 4.07; C8 4.17 -0.58 3.03; H9 4.74 -0.79 3.95; H10 4.73 -1.05 2.20; H11 4.16 0.52 2.88; O12 1.92 -0.63 2.08; C13 -2.20 2.70 4.07; H14 -1.39 2.29 4.68; H15 -3.07 2.89 4.73; H16 -1.88 3.66 3.65; C17 -2.59 1.73 2.96; H18 -3.35 2.23 2.33; C19 -3.22 0.44 3.49; H20 -4.16 0.67 4.02; H21 -2.54 -0.08 4.18; H22 -3.44 -0.24 2.65; O23 -1.46 1.47 2.10; C24 2.58 3.18 3.50; H25 2.47 2.10 3.30; H26 3.06 3.31 4.48; H27 3.23 3.62 2.73; C28 1.22 3.86 3.48; H29 0.57 3.41 4.25; C30 1.30 5.36 3.70; H31 0.29 5.81 3.69; H32 1.78 5.59 4.66; H33 1.88 5.83 2.89; O34 0.59 3.63 2.19; C35 -0.01 -1.45 5.78; H36 -0.23 -1.62 6.85; H37 0.96 -1.91 5.55; H38 -0.79 -1.96 5.18; C39 0.01 0.05 5.46; H40 -0.98 0.47 5.76; C41 1.08 0.79 6.26; H42 2.08 0.40 6.01; H43 0.92 0.67 7.34; H44 1.07 1.86 6.02; O45 0.18 0.26 4.09; N46 -0.93 -1.56 2.08; H47 -1.31 -2.25 2.73; H48 -0.21 3.05 2.27; Ti(s) 2.03 -0.85 0.01; Ti(s) -0.95 -1.60 0.05; Ti(s) -1.69 1.37 -0.01; N(s) 0.16 0.27 0.15"}}, "notes": ["Whatever has over nine atoms other than H is in a wider cell than the rest. Each energy is taken against its own cell's clean slab."], "run_times": ["a search for a fragment's poses with the learned potential PET-MAD (167 atoms): 3,079 s on 16 vCPUs (Intel Xeon).", "a search for a step's saddles with the learned potential PET-MAD (168 atoms): 8,564 s on 16 vCPUs (Intel Xeon).", "rev-vdW-DF2 search for a saddle and its ends in our DFT code, with the learned potential PET-MAD choosing the steps, 2 runs (168 atoms): 1,888 to 2,158 s each on 16 vCPUs (Intel Xeon).", "rev-vdW-DF2 relaxation of a slab in our DFT code (120 atoms): 53 s on 16 vCPUs (AMD EPYC).", "rev-vdW-DF2 single point on a slab in our DFT code, with a search for lower electronic states, 3 runs (120 to 168 atoms): 42 to 694 s each on 16 vCPUs (AMD EPYC).", "r²SCAN+rVV10 single point on a slab in our DFT code, with a search for lower electronic states, 2 runs (120 to 168 atoms): 271 to 413 s each on 16 vCPUs (AMD EPYC, Intel Xeon).", "optB88-vdW single point on a slab in our DFT code, with a search for lower electronic states, 2 runs (120 to 168 atoms): 58 s each on 16 vCPUs (AMD EPYC).", "RPBE single point on a slab in our DFT code, with a search for lower electronic states, 2 runs (120 to 168 atoms): 42 to 209 s each on 16 vCPUs (AMD EPYC, Intel Xeon).", "searches for saddles and their ends with a learned potential, and not DFT (168 atoms): 35 s on one shared H100.", "rev-vdW-DF2 force constants of an adsorbate by finite differences in our DFT code, 8 runs (168 atoms): 901 to 2,824 s each on 16 vCPUs (AMD EPYC, Intel Xeon)."]}